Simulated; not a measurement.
{"material": "amorphous SiO₂/largely crystalline HfO₂ with an oxide layer of 75% Tc and 25% Ba", "family": "dipole layers between amorphous silica and largely crystalline hafnia", "design": {"dopant": "Tc", "codopant": "Ba", "share": 25}, "added_cations_1e14_per_cm2": {"Ba": 1.81, "Tc": 5.44}, "method": "Learned potentials made this structure. NEP89 quenched the two films, and PET-MAD relaxed them, and then, with every mass set to 25 u, melted the middle of the stack at 5000 K, held it at 3200 K for 4.5 ps, cooled it to 1400 K in 9 ps and then to 100 K, and relaxed it. r²SCAN at 500 eV (PAW, Γ point, dipole correction) then relaxed it for up to 12 steps, towards 0.12 eV/Å. Atoms tagged 0 stayed where the potentials put them, and those tagged 2 moved as one body. The undoped stacks' and crystalline oxides' values were calculated beforehand in the DFT code, with the same PAW files. A threshold shift is the vacuum step of a blank, which is the same stack with a layer of HfO₂, less this stack's. In trials with Tc alone, no chain of bonds joined the silica to the hafnia in 8 of 11 cells. The shift of such a cell is that of two separate faces with the oxide between them, and not of a bonded gate stack.", "check_against_measurements": "This method missed its check: for six elements, differences between mean shifts were 0.32 V off, where 0.25 was allowed and predicting no change gives 0.44. That supports a large change's direction, and not its size. The other quantities are unchecked. No measured shift was compared for Ba. No measured shift was compared for Tc.", "limits": "There is no silicon channel, gate metal or fixed charge, and the layer was put at the interface by hand. The potentials have no explicit long-range electrostatics. PET-MAD's energies favour large dipoles more than r²SCAN's do, so it probably exaggerates differences between layers. The slab's free faces can set its gap. The melt's height is fixed by an assumed volume for each oxide, which the added thickness mostly repeats.", "note": "This is one small glass. Its step scatters from glass to glass by 0.6 to 1.2 V, depending on the layer, so only the mean of many is a prediction. A state's shares are as the DFT code divides it among the atoms, and another division would give other shares.", "zero_of_the_shifts": "The blank only adds HfO₂ to HfO₂, which should shift nothing, yet its vacuum step lies 0.26 ± 0.05 V from that of the stack with no layer, for an unknown cause. So the zero of these shifts is unsure by about that much, and those from the blank were mostly more negative than the measured ones.", "left_out_of_the_mean_because": "the gap was under 0.2 eV", "r2SCAN": {"vacuum_step_hafnia_less_silica_eV": -0.679, "slab_gap_eV": 0.072, "highest_filled_state_shares": {"Si": 0.0, "O": 0.95, "Hf": 0.05, "Tc": 0.0, "Ba": 0.0}, "lowest_empty_state_shares": {"Si": 0.01, "O": 0.51, "Hf": 0.0, "Tc": 0.48, "Ba": 0.0}, "threshold_shift_V": -1.116, "largest_force_left_eV_per_angstrom": 0.59, "dopants": {"Ba": {"effective_coordination_number": 4.96, "oxygen_bond_angstrom": 2.663, "share_of_its_oxygens_on_Si": 0.36, "share_of_its_oxygens_on_Hf": 0.0}, "Tc": {"effective_coordination_number": 3.91, "oxygen_bond_angstrom": 1.715, "share_of_its_oxygens_on_Si": 0.12, "share_of_its_oxygens_on_Hf": 0.38}}, "Si_O_Si_bridges": 46, "oxygens_on_one_Si": 5, "O_O_bonds": 0}, "structure_from_the_learned_potentials": {"cell_angstrom": [10.5, 10.5, 32.0], "elements": "Si O O Si O O Si O O O O O O O O O O O Si Si O Si O O O O Si Si O O Si O O Si Si O Si O Si Si O O O O Si Si O O O O O O O Si Si O O O Si Si Si O O Si O O O Si O O O Si O O O O Hf O O O O Hf O O O O Hf O O O O O O Hf O Hf O O Hf O O O O Hf Hf Hf Hf Hf O Hf Hf Hf Hf O Hf Hf Hf O Hf O O O O Hf O Hf O O O O O O O O O O Hf O O Hf O Hf O O O O O Tc O O Ba Tc O O O Tc Tc O Tc O O O O Tc O O O O O O O O O Ba O", "tags": "0010011010001101100100001001101110110010011110000110110111001001011101011112112111121122221212222122122211212111212211221112211122121222112221121111111111111111111111111111111", "positions_angstrom": [[9.808, 4.388, 6.181], [6.827, 3.411, 7.974], [9.591, 6.613, 12.167], [0.954, 9.727, 6.628], [6.502, 7.398, 5.632], [4.922, 6.756, 9.998], [2.999, 4.505, 9.302], [2.878, 5.903, 8.536], [8.479, 7.473, 9.994], [0.759, 0.532, 5.642], [5.803, 4.938, 6.184], [9.678, 7.114, 7.636], [4.089, 5.783, 13.184], [4.167, 1.35, 11.623], [9.866, 4.404, 7.795], [2.929, 8.365, 9.262], [9.52, 1.256, 12.068], [4.779, 7.23, 7.469], [6.358, 0.833, 6.616], [8.527, 0.229, 11.278], [8.28, 4.0, 5.786], [10.03, 7.358, 6.073], [0.396, 3.266, 5.688], [7.738, 0.859, 7.515], [6.136, 3.438, 10.767], [0.888, 8.255, 5.947], [6.811, 3.658, 6.378], [9.559, 7.922, 11.146], [2.304, 9.982, 11.325], [4.859, 0.7, 7.332], [0.111, 4.073, 9.18], [2.72, 7.427, 11.674], [6.621, 0.036, 14.383], [3.263, 0.778, 7.766], [5.753, 3.055, 9.168], [3.091, 4.762, 10.91], [3.914, 7.117, 8.812], [10.159, 9.804, 7.65], [5.778, 1.771, 11.304], [6.037, 6.415, 6.827], [4.265, 3.652, 8.793], [10.177, 3.803, 12.387], [5.711, 1.499, 9.609], [1.655, 3.691, 8.947], [2.943, 5.876, 12.085], [0.844, 1.93, 6.493], [7.196, 6.24, 7.986], [6.655, 10.052, 5.635], [10.175, 5.834, 5.506], [7.374, 7.669, 14.173], [0.153, 5.314, 10.275], [2.39, 1.992, 7.056], [0.507, 8.266, 10.542], [2.76, 0.986, 10.913], [7.415, 8.677, 6.029], [1.528, 1.978, 11.397], [8.404, 8.389, 21.304], [2.988, 0.996, 9.33], [9.21, 0.554, 8.162], [8.287, 7.394, 8.404], [10.461, 2.436, 11.498], [6.299, 2.237, 5.771], [8.869, 8.301, 5.385], [2.131, 8.516, 10.658], [10.222, 1.77, 7.692], [9.911, 2.875, 10.027], [8.853, 9.213, 11.848], [5.724, 1.418, 14.313], [7.6, 8.695, 7.672], [8.974, 0.262, 9.725], [2.43, 9.941, 7.296], [0.092, 5.312, 11.916], [6.32, 5.428, 22.912], [2.378, 9.14, 14.371], [7.838, 5.678, 20.858], [6.31, 9.095, 26.604], [1.185, 1.633, 22.413], [5.756, 7.794, 19.848], [2.812, 9.097, 26.606], [0.872, 3.541, 21.552], [2.952, 5.422, 22.946], [9.762, 4.745, 21.131], [5.395, 8.63, 12.611], [4.556, 6.692, 24.601], [9.63, 1.286, 19.155], [2.509, 9.592, 19.029], [4.555, 2.694, 26.178], [9.808, 6.656, 26.563], [1.058, 9.416, 24.792], [2.808, 3.843, 26.615], [4.563, 2.949, 20.858], [6.306, 1.401, 26.548], [4.609, 5.436, 20.977], [2.809, 0.032, 25.072], [1.05, 1.446, 24.593], [6.31, 0.032, 25.076], [4.554, 1.441, 24.592], [9.556, 5.595, 22.899], [9.81, 0.036, 25.078], [9.81, 9.099, 26.61], [2.773, 0.242, 22.854], [4.559, 9.414, 24.786], [8.059, 1.445, 24.596], [4.56, 7.948, 26.182], [7.998, 1.625, 22.487], [6.333, 4.175, 21.16], [1.056, 2.694, 26.183], [6.504, 9.523, 21.074], [6.303, 3.843, 26.605], [10.117, 8.227, 20.276], [7.856, 6.822, 22.506], [1.042, 0.309, 18.676], [8.061, 7.948, 26.183], [8.142, 0.875, 17.002], [6.306, 5.283, 25.081], [2.807, 5.283, 25.088], [4.631, 1.526, 22.406], [8.345, 3.255, 21.332], [1.059, 7.95, 26.187], [9.806, 1.404, 26.553], [9.859, 0.878, 22.863], [1.973, 0.176, 16.592], [2.946, 2.71, 22.771], [9.808, 5.286, 25.089], [8.062, 6.694, 24.6], [2.751, 9.656, 20.999], [1.435, 1.201, 14.129], [6.372, 0.222, 22.932], [8.059, 4.168, 24.795], [8.062, 9.417, 24.79], [6.132, 4.972, 18.972], [2.809, 6.655, 26.559], [6.252, 2.772, 22.659], [2.804, 1.401, 26.543], [1.058, 4.17, 24.8], [6.312, 6.652, 26.553], [2.976, 4.163, 21.407], [6.164, 8.02, 22.489], [4.554, 4.165, 24.79], [8.056, 2.697, 26.182], [9.806, 3.845, 26.615], [4.514, 6.74, 22.508], [7.087, 9.881, 18.936], [1.054, 6.697, 24.605], [7.931, 4.335, 16.764], [10.277, 9.298, 18.632], [1.203, 4.969, 16.783], [6.125, 8.795, 14.118], [1.363, 2.349, 17.764], [0.082, 6.33, 20.214], [3.073, 6.475, 15.384], [2.506, 0.227, 14.956], [1.589, 1.038, 20.511], [6.971, 2.273, 18.981], [4.711, 0.02, 20.967], [6.753, 4.109, 15.604], [1.089, 4.006, 18.189], [4.967, 8.385, 15.303], [5.647, 6.598, 18.583], [5.914, 2.253, 12.995], [6.689, 7.128, 17.376], [7.787, 0.556, 20.874], [5.358, 5.022, 15.961], [7.957, 0.917, 18.682], [10.027, 4.076, 18.866], [6.243, 2.345, 15.562], [3.391, 7.95, 21.585], [6.989, 0.606, 11.535], [4.061, 6.604, 17.92], [1.456, 5.571, 12.765], [2.307, 4.471, 19.323], [7.365, 4.616, 14.118], [4.207, 0.914, 14.734], [6.379, 5.907, 11.654], [0.849, 9.091, 21.407]]}, "structure_after_r2SCAN": {"cell_angstrom": [10.5, 10.5, 32.0], "elements": "Si O O Si O O Si O O O O O O O O O O O Si Si O Si O O O O Si Si O O Si O O Si Si O Si O Si Si O O O O Si Si O O O O O O O Si Si O O O Si Si Si O O Si O O O Si O O O Si O O O O Hf O O O O Hf O O O O Hf O O O O O O Hf O Hf O O Hf O O O O Hf Hf Hf Hf Hf O Hf Hf Hf Hf O Hf Hf Hf O Hf O O O O Hf O Hf O O O O O O O O O O Hf O O Hf O Hf O O O O O Tc O O Ba Tc O O O Tc Tc O Tc O O O O Tc O O O O O O O O O Ba O", "tags": "0010011010001101100100001001101110110010011110000110110111001001011101011112112111121122221212222122122211212111212211221112211122121222112221121111111111111111111111111111111", "positions_angstrom": [[9.808, 4.388, 6.181], [6.827, 3.411, 7.974], [9.574, 6.612, 12.17], [0.954, 9.727, 6.628], [6.502, 7.398, 5.632], [4.939, 6.769, 9.983], [3.014, 4.522, 9.336], [2.878, 5.903, 8.536], [8.498, 7.493, 9.991], [0.759, 0.532, 5.642], [5.803, 4.938, 6.184], [9.678, 7.114, 7.636], [4.098, 5.797, 13.262], [4.218, 1.364, 11.65], [9.866, 4.404, 7.795], [2.936, 8.359, 9.286], [9.566, 1.254, 12.068], [4.779, 7.23, 7.469], [6.358, 0.833, 6.616], [8.559, 0.241, 11.278], [8.28, 4.0, 5.786], [10.03, 7.358, 6.073], [0.396, 3.266, 5.688], [7.738, 0.859, 7.515], [6.156, 3.457, 10.727], [0.888, 8.255, 5.947], [6.811, 3.658, 6.378], [9.576, 7.922, 11.154], [2.351, 9.99, 11.342], [4.859, 0.7, 7.332], [0.115, 4.075, 9.18], [2.791, 7.456, 11.727], [7.098, 0.359, 14.398], [3.263, 0.778, 7.766], [5.751, 3.058, 9.155], [3.146, 4.809, 10.941], [3.914, 7.117, 8.812], [10.159, 9.804, 7.65], [5.822, 1.797, 11.286], [6.037, 6.415, 6.827], [4.265, 3.652, 8.793], [10.218, 3.793, 12.379], [5.73, 1.502, 9.603], [1.668, 3.705, 8.988], [2.951, 5.896, 12.157], [0.844, 1.93, 6.493], [7.196, 6.24, 7.986], [6.655, 10.052, 5.635], [10.175, 5.834, 5.506], [8.601, 8.446, 14.998], [0.113, 5.32, 10.266], [2.39, 1.992, 7.056], [0.544, 8.251, 10.592], [2.808, 0.991, 10.925], [7.415, 8.677, 6.029], [1.572, 1.982, 11.397], [9.522, 8.554, 21.411], [3.021, 0.997, 9.338], [9.21, 0.554, 8.162], [8.287, 7.394, 8.404], [10.504, 2.436, 11.489], [6.299, 2.237, 5.771], [8.869, 8.301, 5.385], [2.168, 8.515, 10.697], [10.222, 1.77, 7.692], [9.934, 2.865, 10.025], [8.889, 9.229, 11.854], [6.122, 1.68, 14.331], [7.6, 8.695, 7.672], [8.986, 0.266, 9.725], [2.43, 9.941, 7.296], [0.084, 5.316, 11.906], [7.428, 5.658, 23.04], [3.279, 9.211, 14.425], [8.958, 5.852, 20.986], [7.429, 9.362, 26.739], [2.281, 1.88, 22.589], [6.987, 7.952, 19.981], [3.93, 9.364, 26.741], [2.005, 3.768, 21.693], [4.058, 5.713, 23.06], [10.872, 4.944, 21.285], [6.46, 8.252, 13.262], [5.675, 6.959, 24.737], [10.495, 1.418, 18.914], [3.66, 10.008, 19.066], [5.673, 2.961, 26.313], [10.927, 6.923, 26.698], [2.177, 9.683, 24.928], [3.927, 4.11, 26.75], [5.637, 3.174, 21.012], [7.424, 1.668, 26.684], [5.75, 5.654, 21.098], [3.927, 0.298, 25.207], [2.169, 1.713, 24.728], [7.429, 0.299, 25.211], [5.673, 1.708, 24.727], [10.705, 5.863, 23.007], [10.928, 0.303, 25.214], [10.929, 9.366, 26.746], [3.865, 0.484, 22.931], [5.678, 9.681, 24.922], [9.177, 1.712, 24.732], [5.679, 8.215, 26.317], [9.133, 1.796, 22.606], [7.456, 4.356, 21.274], [2.174, 2.961, 26.318], [7.607, 9.746, 21.246], [7.422, 4.11, 26.74], [11.23, 8.305, 20.396], [8.963, 7.025, 22.643], [2.002, 0.472, 18.867], [9.18, 8.215, 26.318], [8.567, 1.416, 17.075], [7.425, 5.55, 25.217], [3.926, 5.55, 25.223], [5.739, 1.77, 22.546], [9.527, 3.432, 21.508], [2.178, 8.217, 26.323], [10.925, 1.67, 26.688], [10.983, 1.049, 23.028], [2.466, 0.205, 16.568], [4.057, 2.958, 22.934], [10.927, 5.553, 25.224], [9.18, 6.961, 24.736], [3.889, 9.909, 21.076], [1.942, 1.086, 14.048], [7.488, 0.446, 23.055], [9.178, 4.435, 24.931], [9.181, 9.684, 24.925], [7.237, 5.146, 19.069], [3.927, 6.922, 26.694], [7.39, 2.978, 22.755], [3.923, 1.668, 26.679], [2.176, 4.436, 24.936], [7.43, 6.919, 26.688], [4.082, 4.404, 21.578], [7.301, 8.253, 22.647], [5.672, 4.432, 24.926], [9.175, 2.964, 26.318], [10.924, 4.112, 26.75], [5.65, 6.972, 22.626], [7.93, 10.213, 19.025], [2.173, 6.964, 24.74], [8.772, 4.434, 16.507], [11.374, 9.373, 18.766], [2.285, 5.05, 16.922], [7.075, 9.036, 14.635], [2.521, 2.434, 17.892], [1.197, 6.413, 20.201], [3.891, 6.75, 15.626], [3.067, 0.302, 14.984], [2.453, 1.196, 20.684], [7.918, 2.596, 19.434], [5.837, 0.29, 21.088], [7.49, 4.375, 15.438], [2.21, 4.081, 18.333], [5.998, 8.696, 15.896], [6.781, 6.782, 18.717], [6.034, 2.389, 12.94], [7.823, 7.261, 17.485], [8.962, 0.7, 20.988], [6.277, 5.496, 15.838], [8.745, 1.249, 18.758], [11.168, 4.113, 19.029], [6.708, 2.724, 15.453], [4.695, 8.239, 21.565], [7.024, 0.631, 11.542], [5.182, 6.812, 18.075], [1.44, 5.596, 12.727], [3.436, 4.567, 19.433], [8.031, 4.753, 13.892], [4.669, 1.178, 14.964], [6.354, 5.899, 11.643], [2.076, 9.102, 21.432]]}, "run_times": ["melt and quench of 2 cells with the learned potential PET-MAD, 64 runs (175 atoms): 2,248 to 10,662 s each on 4 vCPUs (AMD EPYC, Intel Xeon).", "r²SCAN relaxation, 127 runs (175 atoms): 218 to 2,602 s each on 16 vCPUs (AMD EPYC, Intel Xeon).", "HSE06 single point, 2 runs (175 atoms): 895 to 1,028 s each on 16 vCPUs (AMD EPYC)."]}